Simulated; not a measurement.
{"material": "amorphous SiO₂/largely crystalline HfO₂ with an oxide layer of 75% Pb and 25% Sr", "family": "dipole layers between amorphous silica and largely crystalline hafnia", "design": {"dopant": "Pb", "codopant": "Sr", "share": 25}, "added_cations_1e14_per_cm2": {"Pb": 5.44, "Sr": 1.81}, "method": "Learned potentials made this structure. NEP89 quenched the two films, and PET-MAD relaxed them, and then, with every mass set to 25 u, melted the middle of the stack at 5000 K, held it at 3200 K for 4.5 ps, cooled it to 1400 K in 9 ps and then to 100 K, and relaxed it. r²SCAN at 500 eV (PAW, Γ point, dipole correction) then relaxed it for up to 12 steps, towards 0.12 eV/Å. Atoms tagged 0 stayed where the potentials put them, and those tagged 2 moved as one body. The undoped stacks' and crystalline oxides' values were calculated beforehand in the DFT code, with the same PAW files. A threshold shift is the vacuum step of a blank, which is the same stack with a layer of HfO₂, less this stack's.", "check_against_measurements": "This method missed its check: for six elements, differences between mean shifts were 0.32 V off, where 0.25 was allowed and predicting no change gives 0.44. That supports a large change's direction, and not its size. The other quantities are unchecked. No measured shift was compared for Pb. Measured with Sr alone, in other stacks: the most negative of five caps of unknown dose (Kirsch et al., Applied Physics Letters, 2008), whose shifts were 0.25 to 0.6 V in size (Sivasubramani et al., VLSI Symposium 2007).", "limits": "There is no silicon channel, gate metal or fixed charge, and the layer was put at the interface by hand. The potentials have no explicit long-range electrostatics. PET-MAD's energies favour large dipoles more than r²SCAN's do, so it probably exaggerates differences between layers. The slab's free faces can set its gap. The melt's height is fixed by an assumed volume for each oxide, which the added thickness mostly repeats.", "note": "This is one small glass. Its step scatters from glass to glass by 0.6 to 1.2 V, depending on the layer, so only the mean of many is a prediction. A state's shares are as the DFT code divides it among the atoms, and another division would give other shares.", "zero_of_the_shifts": "The blank only adds HfO₂ to HfO₂, which should shift nothing, yet its vacuum step lies 0.26 ± 0.05 V from that of the stack with no layer, for an unknown cause. So the zero of these shifts is unsure by about that much, and those from the blank were mostly more negative than the measured ones.", "threshold_shift_of_all_cells_V": {"mean": -1.01, "standard_error": 0.082, "cells": 128, "mean_from_the_stack_with_no_layer": -0.745}, "r2SCAN": {"vacuum_step_hafnia_less_silica_eV": -0.765, "slab_gap_eV": 3.336, "highest_filled_state_shares": {"O": 0.78, "Si": 0.0, "Hf": 0.04, "Sr": 0.0, "Pb": 0.18}, "lowest_empty_state_shares": {"O": 0.37, "Si": 0.01, "Hf": 0.03, "Sr": 0.0, "Pb": 0.59}, "threshold_shift_V": -1.06, "largest_force_left_eV_per_angstrom": 0.077, "dopants": {"Pb": {"effective_coordination_number": 3.47, "oxygen_bond_angstrom": 2.355, "share_of_its_oxygens_on_Si": 0.24, "share_of_its_oxygens_on_Hf": 0.76}, "Sr": {"effective_coordination_number": 5.45, "oxygen_bond_angstrom": 2.502, "share_of_its_oxygens_on_Si": 0.0, "share_of_its_oxygens_on_Hf": 1.0}}, "Si_O_Si_bridges": 46, "oxygens_on_one_Si": 4, "O_O_bonds": 0}, "structure_from_the_learned_potentials": {"cell_angstrom": [10.5, 10.5, 30.0], "elements": "O Si O O O O O O Si Si O O O Si O O O Si O O Si O O O Si Si O Si Si Si Si O O O O O O Si Si O Si O Si O O O O O Si Si O O O Si O O O Si O O Si O Si O O Si Si O O O O O Hf O O O Hf O O O O O O O O O Hf O Hf O O O O O O O Hf O O O O O Hf O Hf O O O Hf O Hf Hf Hf O O O Hf O Hf Hf O O O Hf Hf O Hf O Hf O O Hf O O O Hf O Hf Hf Hf O Hf O O O Sr O Sr O Pb O Pb Pb Pb O O O Pb O Pb", "tags": "1100001100011111010100011011000110001000100101011100010010010101011010002121112222112222121221221112211112122222121211112112212221221111121221111111111111111111", "positions_angstrom": [[9.628, 4.12, 12.428], [0.605, 1.34, 9.515], [7.84, 9.416, 5.963], [8.157, 5.403, 7.752], [1.144, 0.239, 6.21], [3.814, 4.537, 5.95], [7.33, 8.744, 10.532], [6.934, 0.832, 9.919], [5.002, 1.686, 6.485], [2.759, 5.348, 6.913], [5.724, 2.92, 5.74], [4.725, 9.196, 13.53], [4.989, 9.824, 10.822], [4.574, 10.285, 12.359], [7.196, 4.816, 11.818], [5.154, 1.312, 12.556], [7.448, 3.324, 9.261], [8.721, 5.256, 11.61], [1.737, 1.59, 8.332], [1.489, 0.575, 10.639], [8.158, 5.497, 6.125], [0.932, 2.723, 6.012], [3.029, 6.828, 6.332], [9.2, 5.123, 10.075], [8.642, 8.389, 11.476], [9.995, 9.21, 9.015], [9.909, 8.586, 10.487], [9.976, 2.539, 12.049], [6.322, 9.556, 6.529], [4.019, 7.942, 6.947], [8.679, 4.283, 8.803], [5.189, 5.665, 10.346], [0.821, 1.97, 12.816], [1.177, 5.092, 6.812], [6.14, 9.698, 8.147], [0.122, 8.522, 5.967], [8.8, 1.543, 12.532], [4.744, 5.787, 8.809], [5.435, 4.437, 6.194], [9.903, 0.354, 9.065], [4.607, 2.657, 11.829], [5.652, 0.36, 5.869], [0.051, 3.935, 6.59], [3.005, 2.542, 11.677], [9.838, 3.474, 7.984], [5.226, 2.801, 10.37], [8.956, 8.503, 8.003], [7.11, 0.253, 14.224], [8.572, 0.284, 13.607], [6.297, 2.207, 9.342], [4.578, 7.365, 8.384], [5.369, 8.294, 6.115], [9.338, 4.465, 5.636], [5.662, 5.349, 11.889], [8.583, 6.984, 5.725], [2.973, 9.179, 6.856], [10.354, 2.501, 10.439], [1.333, 9.26, 6.814], [5.412, 1.902, 8.031], [4.871, 4.066, 12.578], [9.041, 8.372, 6.381], [5.448, 6.577, 12.856], [1.845, 1.586, 6.712], [8.774, 9.372, 12.744], [5.596, 4.886, 7.756], [2.033, 1.293, 11.966], [6.321, 9.826, 9.809], [3.397, 1.702, 6.303], [2.921, 0.1, 12.632], [3.217, 5.222, 8.496], [0.969, 8.95, 8.37], [6.674, 5.241, 5.495], [6.508, 7.74, 24.078], [0.713, 2.13, 16.948], [10.464, 6.002, 24.452], [4.39, 5.995, 20.807], [2.533, 9.306, 17.95], [8.203, 9.675, 17.076], [2.406, 9.498, 24.499], [5.211, 9.489, 24.448], [2.725, 4.242, 22.675], [0.006, 4.253, 22.488], [4.033, 9.603, 20.831], [9.363, 2.635, 20.83], [2.407, 5.992, 24.493], [7.981, 0.743, 22.687], [6.507, 0.741, 24.075], [7.653, 9.494, 24.505], [2.64, 6.065, 18.344], [0.012, 0.744, 22.491], [1.742, 4.695, 17.089], [10.457, 2.505, 24.442], [2.731, 0.743, 22.684], [9.278, 6.013, 20.767], [5.262, 7.734, 22.49], [7.984, 7.747, 22.694], [5.318, 0.753, 20.387], [6.526, 2.489, 20.51], [3.695, 2.953, 16.176], [5.254, 4.239, 22.482], [2.401, 2.497, 24.494], [6.638, 0.715, 18.779], [8.091, 2.382, 19.167], [9.289, 9.298, 20.836], [2.439, 2.667, 17.811], [0.014, 7.759, 22.499], [6.667, 4.625, 19.112], [7.978, 4.249, 22.682], [3.845, 5.992, 22.965], [7.648, 2.494, 24.493], [9.096, 5.997, 22.978], [1.257, 4.246, 24.072], [9.748, 0.711, 16.816], [5.26, 0.736, 22.487], [4.028, 2.41, 20.838], [5.21, 5.985, 24.444], [5.137, 7.92, 20.328], [9.281, 0.713, 18.954], [0.117, 7.774, 20.367], [8.12, 6.028, 18.85], [5.206, 2.492, 24.441], [6.504, 9.558, 20.619], [0.736, 9.855, 17.101], [1.263, 7.747, 24.082], [1.258, 0.746, 24.076], [9.297, 4.188, 18.796], [3.847, 9.493, 22.97], [7.653, 5.99, 24.503], [9.091, 2.498, 22.968], [3.848, 7.753, 18.752], [10.463, 9.505, 24.463], [3.841, 2.493, 22.964], [1.466, 3.128, 19.58], [2.979, 0.807, 18.496], [8.292, 2.257, 17.05], [0.077, 4.263, 20.357], [8.372, 5.99, 16.923], [6.503, 4.242, 24.07], [7.997, 9.504, 19.215], [9.1, 9.498, 22.982], [2.732, 7.745, 22.687], [5.125, 4.091, 20.34], [1.478, 8.994, 19.744], [6.801, 7.558, 19.176], [9.408, 7.809, 18.717], [0.945, 0.799, 20.315], [3.74, 9.464, 16.296], [9.84, 4.108, 16.441], [1.28, 6.011, 19.829], [2.78, 4.618, 15.012], [4.364, 5.92, 15.887], [2.629, 8.947, 14.591], [5.836, 7.474, 14.776], [5.544, 4.209, 16.796], [8.782, 6.839, 12.041], [9.663, 0.399, 14.809], [1.742, 7.436, 17.237], [9.89, 7.928, 16.455], [3.949, 4.271, 18.609], [6.269, 0.467, 16.248]]}, "structure_after_r2SCAN": {"cell_angstrom": [10.5, 10.5, 30.0], "elements": "O Si O O O O O O Si Si O O O Si O O O Si O O Si O O O Si Si O Si Si Si Si O O O O O O Si Si O Si O Si O O O O O Si Si O O O Si O O O Si O O Si O Si O O Si Si O O O O O Hf O O O Hf O O O O O O O O O Hf O Hf O O O O O O O Hf O O O O O Hf O Hf O O O Hf O Hf Hf Hf O O O Hf O Hf Hf O O O Hf Hf O Hf O Hf O O Hf O O O Hf O Hf Hf Hf O Hf O O O Sr O Sr O Pb O Pb Pb Pb O O O Pb O Pb", "tags": "1100001100011111010100011011000110001000100101011100010010010101011010002121112222112222121221221112211112122222121211112112212221221111121221111111111111111111", "positions_angstrom": [[9.645, 4.154, 12.416], [0.606, 1.348, 9.504], [7.84, 9.416, 5.963], [8.157, 5.403, 7.752], [1.144, 0.239, 6.21], [3.814, 4.537, 5.95], [7.295, 8.73, 10.479], [6.962, 0.839, 9.899], [5.002, 1.686, 6.485], [2.759, 5.348, 6.913], [5.724, 2.92, 5.74], [4.79, 9.139, 13.254], [4.939, 9.917, 10.687], [4.564, 10.335, 12.247], [7.192, 4.76, 11.785], [5.142, 1.355, 12.487], [7.448, 3.324, 9.261], [8.701, 5.249, 11.588], [1.737, 1.59, 8.332], [1.442, 0.571, 10.651], [8.158, 5.497, 6.125], [0.932, 2.723, 6.012], [3.029, 6.828, 6.332], [9.206, 5.124, 10.063], [8.61, 8.355, 11.396], [9.995, 9.21, 9.015], [9.908, 8.517, 10.445], [10.014, 2.595, 11.96], [6.322, 9.556, 6.529], [4.019, 7.942, 6.947], [8.679, 4.283, 8.803], [5.2, 5.701, 10.348], [0.835, 2.062, 12.771], [1.177, 5.092, 6.812], [6.14, 9.698, 8.147], [0.122, 8.522, 5.967], [8.808, 1.578, 12.27], [4.744, 5.787, 8.809], [5.435, 4.437, 6.194], [9.903, 0.354, 9.065], [4.584, 2.69, 11.768], [5.652, 0.36, 5.869], [0.051, 3.935, 6.59], [2.99, 2.564, 11.573], [9.838, 3.474, 7.984], [5.225, 2.844, 10.325], [8.956, 8.503, 8.003], [7.122, 0.301, 13.942], [8.585, 0.33, 13.348], [6.303, 2.207, 9.337], [4.578, 7.365, 8.384], [5.369, 8.294, 6.115], [9.338, 4.465, 5.636], [5.682, 5.37, 11.895], [8.583, 6.984, 5.725], [2.973, 9.179, 6.856], [10.422, 2.58, 10.366], [1.333, 9.26, 6.814], [5.412, 1.902, 8.031], [4.841, 4.092, 12.53], [9.041, 8.372, 6.381], [5.543, 6.535, 12.937], [1.845, 1.586, 6.712], [8.782, 9.368, 12.613], [5.596, 4.886, 7.756], [2.03, 1.327, 11.943], [6.313, 9.85, 9.78], [3.397, 1.702, 6.303], [2.933, 0.147, 12.592], [3.217, 5.222, 8.496], [0.969, 8.95, 8.37], [6.674, 5.241, 5.495], [6.674, 8.02, 23.506], [0.825, 2.414, 16.359], [10.63, 6.282, 23.88], [4.567, 6.264, 20.242], [2.703, 9.615, 17.485], [8.329, 9.912, 16.614], [2.572, 9.778, 23.927], [5.377, 9.769, 23.876], [2.891, 4.522, 22.103], [0.171, 4.533, 21.916], [4.173, 9.892, 20.244], [9.518, 2.941, 20.261], [2.573, 6.272, 23.921], [8.146, 1.023, 22.115], [6.672, 1.021, 23.503], [7.818, 9.774, 23.933], [2.852, 6.354, 17.624], [0.177, 1.025, 21.919], [1.798, 4.955, 16.51], [10.623, 2.785, 23.87], [2.896, 1.023, 22.112], [9.431, 6.283, 20.207], [5.427, 8.015, 21.918], [8.149, 8.028, 22.122], [5.455, 1.026, 19.838], [6.666, 2.784, 19.948], [3.794, 3.252, 15.574], [5.42, 4.519, 21.91], [2.566, 2.777, 23.922], [6.808, 0.975, 18.268], [8.242, 2.682, 18.642], [9.463, 9.557, 20.277], [2.547, 2.957, 17.223], [0.179, 8.039, 21.927], [6.787, 4.888, 18.513], [8.143, 4.529, 22.11], [4.011, 6.272, 22.393], [7.814, 2.774, 23.921], [9.261, 6.278, 22.406], [1.423, 4.526, 23.5], [9.902, 0.977, 16.386], [5.426, 1.016, 21.915], [4.169, 2.68, 20.271], [5.376, 6.265, 23.872], [5.284, 8.19, 19.775], [9.438, 0.997, 18.448], [0.292, 8.009, 19.797], [8.256, 6.29, 18.283], [5.372, 2.773, 23.869], [6.648, 9.826, 20.094], [0.904, 10.132, 16.624], [1.429, 8.028, 23.51], [1.423, 1.026, 23.504], [9.446, 4.481, 18.216], [4.012, 9.773, 22.398], [7.819, 6.27, 23.931], [9.256, 2.778, 22.396], [3.985, 8.035, 18.224], [10.628, 9.786, 23.89], [4.007, 2.773, 22.392], [1.596, 3.384, 18.994], [3.164, 1.11, 17.912], [8.412, 2.511, 16.52], [0.251, 4.576, 19.768], [8.429, 6.272, 16.352], [6.669, 4.522, 23.498], [8.146, 9.749, 18.717], [9.265, 9.778, 22.41], [2.897, 8.025, 22.115], [5.252, 4.359, 19.77], [1.636, 9.276, 19.224], [6.946, 7.824, 18.639], [9.559, 8.045, 18.169], [1.114, 1.089, 19.781], [3.959, 9.625, 15.842], [9.908, 4.379, 15.829], [1.436, 6.289, 19.185], [2.871, 4.93, 14.462], [4.243, 6.261, 15.754], [2.636, 8.803, 14.381], [5.913, 7.825, 14.723], [5.64, 4.518, 16.24], [8.727, 6.828, 11.998], [9.748, 0.472, 14.443], [1.932, 7.761, 16.596], [9.892, 8.268, 15.898], [4.074, 4.481, 18.036], [6.276, 0.877, 15.874]]}, "run_times": ["melt and quench of 2 cells with the learned potential PET-MAD, 64 runs (160 atoms): 2,044 to 4,398 s each on 4 vCPUs (AMD EPYC, Intel Xeon).", "r²SCAN relaxation, 128 runs (160 atoms): 132 to 1,260 s each on 16 vCPUs (AMD EPYC, Intel Xeon).", "HSE06 single point, 4 runs (160 atoms): 402 to 963 s each on 16 vCPUs (AMD EPYC, Intel Xeon)."]}